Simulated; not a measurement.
{"formula": "BaCuSeF", "space_group": "P4/nmm", "property": "relaxed structure and ground state", "method": {"name": "revPBE", "program": "dft", "in_general": "The crystal is relaxed with density functional theory in a plane-wave PAW code, using revPBE, a GGA functional, with spin. DFT starts from a learned potential's guess (PET-MAD or PET-OMat) where that lies near the starting structure, and from the starting structure too where the guess goes far. A few collinear magnetic orders are tried wherever a moment survives, and the relaxation keeps the starting symmetry unless such an order lowers it. All this is at 0 K, for perfectly ordered crystals, without zero-point energy, spin–orbit coupling, a Hubbard U or long-range dispersion forces."}, "values": {"volume_Å3_per_atom": 21.59, "density_g_per_cm3": 5.75, "formation_energy_eV_per_atom": -1.957, "band_gap_eV": 1.39, "least_direct_gap_eV": 1.39, "magnetic_order": "none"}, "structure": {"origin_choice": 2, "cell": {"a": 4.301, "c": 9.338}, "sites": [["Ba", "2c", 0.25, 0.25, 0.3287], ["Cu", "2a", 0.75, 0.25, 0], ["Se", "2c", 0.25, 0.25, 0.8486], ["F", "2b", 0.75, 0.25, 0.5]], "relaxed_in": "revPBE", "starting_structure": "a calculated one from the Materials Project", "before_relaxation": {"space_group": "P4/nmm", "origin_choice": 2, "cell": {"a": 4.264, "c": 9.247}, "sites": [["Ba", "2c", 0.25, 0.25, 0.3276], ["Cu", "2a", 0.75, 0.25, 0], ["Se", "2c", 0.25, 0.25, 0.8488], ["F", "2b", 0.75, 0.25, 0.5]]}}, "notes_on_the_results": {"notes": ["Relaxed BaCuSeF: space group P4/nmm, 8 atoms in the primitive cell, 21.59 Å³ per atom, 5.75 g/cm³", "Neighbours: Ba has 4 F at 2.68 Å and 4 Se at 3.46 Å [BaF₄Se₄ square antiprism]. Cu has 4 Se at 2.57 Å and 4 Cu at 3.04 Å [CuSe₄ tetrahedron]. Se has 4 Cu at 2.57 Å and 4 Ba at 3.46 Å. F has 4 Ba at 2.68 Å. The shortest Ba–Cu distance is 3.75 Å.", "Formation energy: −1.957 eV per atom, from bcc Ba (space group Im-3m), fcc Cu (space group Fm-3m), trigonal Se (space group P3_121) and F₂ molecules.", "Magnetism: no moments survive from a start with parallel spins.", "Band gap (revPBE): 1.39 eV, direct, at Γ."]}, "run_times": {"this_calculation": ["revPBE single point, 2 runs (8 atoms): 6 s (216 k-points) and 8 s (64 k-points, spin-polarised) on 4 vCPUs (AMD EPYC).", "revPBE relaxation (8 atoms, 64 k-points, 6 steps): 10 s on 4 vCPUs (Intel Xeon).", "revPBE single point with band energies, 2 runs (8 atoms, 64 k-points): 4 s (bands at 3 k-points) and 6 s (bands at 58 k-points) on 4 vCPUs (AMD EPYC).", "Together these used 2.3 vCPU-minutes."]}}